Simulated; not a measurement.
{"formula": "CoGa3", "space_group": "P4_2/mnm", "property": "electric field gradients and quadrupole couplings", "method": {"name": "r²SCAN", "program": "dft", "known_error": "In our tests on 74 crystals, 83 quadrupole couplings of various elements lay typically 10% from the measured ones, and within 25% four times in five, though small ones can be far off."}, "notes": ["The gradients are for atoms at rest. Vzz is the tensor's principal value of largest size. A coupling is the size of eQVzz/h, for the isotope's tabulated quadrupole moment Q (Stone, IAEA, INDC(NDS)-0833, 2021). A site's number counts its element's sites in the structure's order."], "caution": "Some of these results are doubtful; see the notes after them.", "structure": {"cell": {"a": 6.179, "c": 6.404}, "sites": [["Co", "4f", 0.156, 0.156, 0], ["Ga", "4c", 0, 0.5, 0], ["Ga", "8j", 0.348, 0.348, 0.2577]], "relaxed_in": "r²SCAN", "starting_structure": "a measured one from the Crystallography Open Database"}, "values": {"sites": {"Co": {"Vzz_1e21_V_per_m2": 1.91, "asymmetry": 0.16, "isotope": "59Co", "quadrupole_coupling_size_MHz": 19.4, "highest_NQR_line_MHz": 4.15}, "Ga1": {"Vzz_1e21_V_per_m2": -17.7, "asymmetry": 0.09, "Vzz_axis": "at right angles to c (towards a neighbouring Co)", "isotope": "69Ga", "quadrupole_coupling_size_MHz": 73.2, "highest_NQR_line_MHz": 36.6}, "Ga2": {"Vzz_1e21_V_per_m2": -13.0, "asymmetry": 0.6, "Vzz_axis": "towards a neighbouring Co", "isotope": "69Ga", "quadrupole_coupling_size_MHz": 53.6, "highest_NQR_line_MHz": 28.4}}}, "ground_state": {"method": "r²SCAN", "program": "dft", "energy_above_hull_meV_per_atom": 0, "magnetic_order": "none"}, "notes_on_the_results": {"notes": ["By Löwdin's projections, Ga1's p orbital along the axis of Vzz holds 0.85 electrons, and the two across it 0.55 each on average; Ga2's p orbital along the axis of Vzz holds 0.84 electrons, and the two across it 0.62 each on average. These counts move charge from anions to cations, so they compare only between sites with like neighbours, and to about 0.03 electron. They can explain a change of tens of percent in a gradient, but no smaller one.", "At Co, a coarser mesh of k-points may change the gradient by up to a quarter, or by 0.04 × 10²¹ V/m² where it is small."]}, "run_times": {"this_property": ["r²SCAN single point with electric field gradients (16 atoms, 768 k-points): 14 s on 16 vCPUs (AMD EPYC).", "r²SCAN single point with electric field gradients (16 atoms, 360 k-points): 40 s on 4 vCPUs (Intel Xeon).", "r²SCAN single point (16 atoms, 360 k-points): 44 s on 4 vCPUs (AMD EPYC).", "Together these used 9.3 vCPU-minutes."]}}